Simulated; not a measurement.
{"formula": "RhAuZn2", "space_group": "P4/mmm", "property": "Mössbauer parameters", "of": {"nucleus": "197Au"}, "method": {"name": "r²SCAN", "program": "dft", "known_error": "Those of linear gold(I) were 11 to 38% too small, and those of square-planar gold(III) up to 1.9 mm/s off, most of all where the measured one is near zero."}, "notes": ["Spin–orbit coupling is left out, which can move the gradients at and beside Au. In our tests it moved some heavy elements' by next to nothing, and Bi's in Bi₂Se₃ by over half."], "structure": {"cell": {"a": 3.142, "c": 5.825}, "sites": [["Rh", "1a", 0, 0, 0], ["Au", "1b", 0, 0, 0.5], ["Zn", "2h", 0.5, 0.5, 0.231]], "relaxed_in": "r²SCAN", "starting_structure": "a calculated one from the Open Quantum Materials Database"}, "values": {"sites": {"Au": {"isomer_shift_mm_per_s": null, "quadrupole_splitting_mm_per_s": -2.05, "Vzz_1e21_V_per_m2": -19.3, "asymmetry": 0, "Vzz_axis": "along c (towards a neighbouring Rh)"}}}, "ground_state": {"method": "r²SCAN", "program": "dft", "energy_above_hull_meV_per_atom": 23, "magnetic_order": "none"}, "notes_on_the_results": {"notes": ["The parameters are for atoms at rest. Velocities are for the γ ray of 77.3 keV. The splitting has the sign of eQVzz, for the ground level's tabulated quadrupole moment Q of +547 mb (Stone, IAEA, INDC(NDS)-0833, 2021).", "At Au the isomer shift comes out as +2.23 mm/s.", "By Löwdin's projections in the DFT code, Au's d orbitals hold 9.77 electrons, and dxy + dx²−y² − (dxz + dyz)/2 − dz² is +0.03, with z along the axis of Vzz. These counts move charge from anions to cations, so they compare only between sites with like neighbours, and to about 0.03 electron. A positive imbalance makes Vzz more positive, but uneven p orbitals, which aren't counted, often outweigh it.", "The isomer shift is against a source in Pt, from the density at the nucleus by a straight line that is fitted to the measured shifts of 12 sites. It misses those by nearly a fifth of their range, so the shift isn't given as a value.", "The remaining notes are on the crystal's structure and ground state.", "The crystal lies 23 meV per atom above another structure of this formula, one from OQMD in space group P4/mmm too but with its atoms arranged differently."]}, "run_times": {"this_property": ["r²SCAN single point with electric field gradients (4 atoms, 16,848 k-points): 1.7 min on 4 vCPUs (Intel Xeon).", "r²SCAN single point with electric field gradients on a coarser k-mesh as a check (4 atoms, 6,776 k-points): 32 s on 4 vCPUs (Intel Xeon).", "r²SCAN single point (4 atoms, 3,600 k-points): 19 s on 4 vCPUs (AMD EPYC).", "Together these used 10 vCPU-minutes."]}}